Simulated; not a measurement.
{"formula": "AgCmTe2", "space_group": "P-42_1m", "property": "effective masses", "method": {"name": "r²SCAN+rVV10 without spin–orbit coupling or phonons, as the bare bands' conductivity masses, averaged over each edge's carriers at 300 K", "program": "The DFT code and BoltzTraP2 26.3.1", "known_error": "We have no test on magnets or on f bands, whose masses depend strongly on the functional."}, "notes": ["A carrier's mass is the harmonic mean over directions.", "The distance to the next band is the least at one k-point, among the states within 0.1 eV of the edge.", "The masses are averaged over magnetic domains.", "The moments are held in their order, which a real crystal may have lost at 300 K. Another order, even of nearly the same energy, can halve or double a heavy mass.", "In reality an actinide's 5f bands are much changed by spin–orbit coupling and by correlation, which are left out, so the figures for any edge that is made of them are only a rough guide.", "The remaining notes are on the crystal's structure and ground state.", "Nearly all the compounds of Cm from which the hull is built are copies of like elements' compounds, so a missing competing phase is likelier than usual.", "Without spin–orbit coupling, a narrow gap in r²SCAN+rVV10 of a compound of Sb, Te, Hg or Tl can be too wide as well as too narrow.", "r²SCAN+rVV10 can choose the wrong magnetic order, or give one to a crystal that really has none."], "caution": "The crystal's structure or ground state is in some doubt; see the notes after the results.", "values": {"electron_mass_mₑ": 0.58, "electron_masses_by_direction_mₑ": {"in the ab plane": 0.56, "along c": 0.65}, "electron_density_of_states_mass_mₑ": 0.7, "effective_density_of_conduction_states_at_300_K_per_cm3": 1.5e+19, "distance_to_the_next_conduction_band_of_its_spin_eV": 0.03, "hole_mass_mₑ": 0.5, "hole_masses_by_direction_mₑ": {"in the ab plane": 0.57, "along c": 0.4}, "hole_density_of_states_mass_mₑ": 0.52, "effective_density_of_valence_states_at_300_K_per_cm3": 9.4e+18, "distance_to_the_next_valence_band_of_its_spin_eV": 0.05}, "structure": {"cell": {"a": 7.184, "c": 4.706}, "sites": [["Ag", "2a", 0, 0, 0], ["Cm", "2c", 0, 0.5, 0.1997], ["Te", "4e", 0.2028, 0.7028, 0.7146]], "relaxed_in": "r²SCAN+rVV10", "starting_structure": "a calculated one, made by putting other elements into a structure from the Materials Project or the Crystallography Open Database, with its cell estimated from like compounds, by learned potentials and a fit to DFT's volumes"}, "ground_state": {"method": "r²SCAN+rVV10", "program": "dft", "energy_above_hull_meV_per_atom": 12, "magnetic_order": "antiferromagnetic"}, "notes_on_the_results": {"notes": ["The magnetic cell is twice as large as the crystal's primitive cell. That folds the bands, so the next band can be the same one, brought from another wavevector.", "The remaining notes are on the crystal's structure and ground state.", "Another structure of this formula, one built by analogy with a form of NdAgTe₂, in space group Pnma, lies 8 meV per atom below the crystal."]}, "run_times": {"this_property": ["r²SCAN+rVV10 single point with band energies, 6 runs (16 atoms, 96 k-points, spin-polarised): from 2.4 min (bands at 27 k-points) to 11 min (bands at 320 k-points) on 16 vCPUs, summing to 37 min.", "BoltzTraP2, band interpolation and Boltzmann transport (16 atoms, 22 bands, 467 irreducible k-points): 20 s on 4 vCPUs (Intel Xeon).", "Together these used 10 vCPU-hours."]}}